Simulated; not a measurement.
{"formula": "BaDy2PdO5", "space_group": "P4/mbm", "property": "Seebeck coefficient against doping and temperature", "of": {"carriers": "holes"}, "method": {"name": "Boltzmann equation at a constant relaxation time, on r²SCAN's bands with spin–orbit coupling", "program": "VASP 6.6.1 and BoltzTraP2 26.3.1", "known_error": "In our only tests with gaps over 1 eV in r²SCAN, on three oxides and TiCoSb, whose gaps reach 2.2 eV, it fell short of all 14 measured coefficients, typically by a third."}, "notes": ["The bands are VASP's, with its own PAW files, since our DFT code can't give spin–orbit coupling with the PAW files that we made to hold 4f in the core. So their gap without the coupling can differ from the ground state's.", "BoltzTraP2 interpolated the bands from 109 k-points that symmetry leaves distinct, and misses further points near the edges by about 1 meV.", "Each mass is that of one parabolic band with as many holes and the same conductivity or Seebeck coefficient.", "The values without an axis are for grains of all orientations side by side.", "While one sign of carrier conducts, the coefficient depends on how the relaxation time changes with energy, and not on its length. The second set of values has scattering in proportion to the density of states, which in doped crystals missed measurements by more, nearly always falling short, and sometimes had the wrong sign.", "Doping only moves the Fermi level in the static crystal's bands, which is crude at 10²¹ per cm³. Phonon drag and polarons are left out, and whether the crystal can be so doped or so heated isn't calculated.", "The remaining notes are on the crystal's structure and ground state.", "Dy is calculated as trivalent, with its 4f electrons held in the core, so their moment and levels are left out. Its PAW file is pslibrary's, regenerated with an added f projector that was set by agreement with VASP.", "The gap in r²SCAN is usually too narrow, but the 4f levels that are left out, above all Pr's and Tb's, can really lie inside a wide gap, and make the real one narrower still."], "caution": "Some of these results are doubtful; see the notes after them.", "structure": {"cell": {"a": 6.512, "c": 5.855}, "sites": [["Ba", "2a", 0, 0, 0], ["Dy", "4h", 0.1731, 0.6731, 0.5], ["Pd", "2d", 0, 0.5, 0], ["O", "2b", 0, 0, 0.5], ["O", "8k", 0.3591, 0.8591, 0.259]], "relaxed_in": "r²SCAN", "starting_structure": "a measured one from the Crystallography Open Database"}, "values": {"net_doping_per_cm3": [1e+18, 1e+19, 1e+20, 1e+21], "seebeck_coefficient_microvolt_per_K": {"300 K": [755, 557, 362, 184], "600 K": [833, 634, 436, 240], "900 K": [863, 664, 466, 268]}, "seebeck_coefficient_with_scattering_by_density_of_states_microvolt_per_K": {"300 K": [633, 436, 250, 116], "600 K": [771, 573, 377, 195], "900 K": [830, 632, 434, 242]}, "seebeck_coefficient_by_axis_microvolt_per_K": {"a": {"300 K": [748, 550, 356, 182], "600 K": [829, 630, 432, 236], "900 K": [858, 660, 461, 262]}, "c": {"300 K": [766, 568, 372, 187], "600 K": [838, 640, 442, 245], "900 K": [870, 671, 473, 274]}}, "conductivity_over_relaxation_time_1e18_per_ohm_m_s": {"300 K": [0.0086, 0.086, 0.86, 8.6], "600 K": [0.0076, 0.076, 0.76, 7.4], "900 K": [0.0064, 0.064, 0.64, 6.2]}, "conductivity_over_relaxation_time_by_axis_1e18_per_ohm_m_s": {"a": {"300 K": [0.0078, 0.078, 0.77, 7.6], "600 K": [0.0066, 0.066, 0.66, 6.4], "900 K": [0.0055, 0.055, 0.55, 5.3]}, "c": {"300 K": [0.01, 0.1, 1.0, 11], "600 K": [0.0096, 0.096, 0.96, 9.4], "900 K": [0.0083, 0.083, 0.83, 8.1]}}, "fermi_level_below_the_valence_band_top_eV": {"300 K": [-0.14, -0.08, -0.02, 0.05], "600 K": [-0.36, -0.24, -0.12, 0.0], "900 K": [-0.6, -0.43, -0.25, -0.06]}, "conductivity_mass_in_electron_masses": {"300 K": [3.3, 3.3, 3.3, 3.3], "600 K": [3.7, 3.7, 3.7, 3.8], "900 K": [4.4, 4.4, 4.4, 4.5]}, "seebeck_mass_in_electron_masses": {"300 K": [7.6, 7.6, 7.8, 8.3], "600 K": [6.9, 6.9, 6.9, 6.7], "900 K": [5.8, 5.8, 5.8, 5.6]}, "highest_power_factor_over_relaxation_time_1e10_W_per_m_K2_s": {"300 K": 29, "600 K": 42, "900 K": 45}, "doping_at_that_power_factor_per_cm3": {"300 K": 1e+21, "600 K": 1e+21, "900 K": 1e+21}, "seebeck_coefficient_at_that_power_factor_microvolt_per_K": {"300 K": 184, "600 K": 240, "900 K": 268}, "gap_of_these_bands_eV": 2.48}, "ground_state": {"method": "r²SCAN", "program": "our DFT code", "energy_above_hull_meV_per_atom": 0, "magnetic_order_without_4f_moments": "none"}, "notes_on_the_results": {"notes": ["The bands have a gap of 2.48 eV, against a gap of 2.49 eV without spin–orbit coupling. The 4f electrons of Dy are held in the core. That leaves out their moments, which would scatter the carriers, and their levels, which may lie in the gap and trap them.", "Within 0.3 eV of their top, the valence bands have maxima at Z (one valley), at Z (one valley, 0.02 eV lower), at Z (one valley, 0.07 eV lower), at M (one valley, shared by 2 bands, 0.07 eV lower) and further off at other points. Valleys with a barrier of under 15 meV between them count as one.", "The highest power factor is sought among the dopings of 10¹⁷ to 10²¹ per cm³ that give the coefficient the carriers' own sign, and leave the Fermi level within 0.5 eV of the gap. At 300, 600 and 900 K it is still rising at one of those limits."]}, "run_times": {"this_property": ["VASP, r²SCAN single point, 2 runs (18 atoms): 2.0 min (24 k-points, light settings) and 5.2 min (5×5×5 k-mesh) on 4 vCPUs (Intel Xeon).", "VASP, r²SCAN single point with band energies (18 atoms, 36 k-points, bands at 97 k-points): 18 min on 4 vCPUs (Intel Xeon).", "VASP, r²SCAN+SOC single point with band energies, 2 runs (18 atoms, 36 k-points): 24 min (bands at 26 k-points) and 78 min (bands at 123 k-points) on 16 vCPUs (AMD EPYC).", "BoltzTraP2, band interpolation and Boltzmann transport (18 atoms, 14 bands, 109 irreducible k-points): 6 s on 4 vCPUs (AMD EPYC).", "BoltzTraP2, band interpolation and search for valleys (18 atoms, 14 bands, 109 irreducible k-points): 2 s on 4 vCPUs (AMD EPYC).", "Together these used 29 vCPU-hours."]}}